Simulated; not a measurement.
{"formula": "Sc2Ni6Ga", "space_group": "C2/m", "property": "plasma frequency and Fermi velocity", "method": {"name": "r²SCAN", "program": "The DFT code and BoltzTraP2 26.3.1", "known_error": "In our tests on 28 metals, its plasma frequencies missed the measured ones by 13% in the median and were mostly too high, most of all in the magnets Fe and FeSn, at 1.7 and 2.6 times the measured."}, "notes": ["BoltzTraP2 interpolated the bands from 3525 irreducible k-points. The sums over the Fermi surface are at 300 K, without spin–orbit coupling. The plasma frequency is Drude's, unscreened. All electrons are taken to have one mean free path λ, which isn't calculated. Correlations that make electrons heavier are left out."], "values": {"plasma_frequency_eV": 3.1, "rms_fermi_velocity_1e5_m_per_s": 2.81, "resistivity_times_mean_free_path_1e-16_ohm_m2": 15.4, "lowest_plasma_frequency_eV": 2.69, "highest_plasma_frequency_eV": 3.49, "resistivity_times_mean_free_path_along_best_axis_1e-16_ohm_m2": 13.0, "resistivity_times_mean_free_path_along_worst_axis_1e-16_ohm_m2": 19.3}, "structure": {"cell": {"a": 8.546, "b": 5.051, "c": 5.658, "beta": 102.99}, "sites": [["Sc", "4i", 0.3529, 0, 0.151], ["Ni", "4i", 0.1223, 0, 0.6743], ["Ni", "8j", 0.1322, 0.2644, 0.3329], ["Ga", "2a", 0, 0, 0]], "relaxed_in": "r²SCAN", "starting_structure": "a calculated one from the Alexandria database"}, "ground_state": {"method": "r²SCAN", "program": "dft", "energy_above_hull_meV_per_atom": 50, "magnetic_order": "none"}, "notes_on_the_results": {"notes": ["The plasma frequency is 3.49 eV at 16° from the normal to the ab plane, 3.08 at 16° from a and 2.69 along b, with a root mean square of 3.10. On their own k-mesh, these sums have 0.62 states per eV and atom at the Fermi level.", "The resistivity times λ is 13.0 × 10⁻¹⁶ Ω m² at 25° from the normal to the ab plane, 15.2 at 5° from [10−1] and 19.3 along b, with a harmonic mean of 15.4."]}, "run_times": {"this_property": ["r²SCAN single point with band energies, 11 runs (9 atoms, 384 k-points): from 11 s (bands at 164 k-points) to 22 s (bands at 881 k-points) on 16 vCPUs (AMD EPYC), summing to 3.1 min.", "BoltzTraP2, band interpolation and Boltzmann transport, 3 runs (9 atoms): from 5 s (7 bands, 164 irreducible k-points) to 10 s (8 bands, 1,214 irreducible k-points) on 4 vCPUs (AMD EPYC), summing to 23 s.", "BoltzTraP2, band interpolation and Boltzmann transport (9 atoms, 8 bands, 3,525 irreducible k-points): 34 s on 32 vCPUs (AMD EPYC).", "Together these used 69 vCPU-minutes."]}}